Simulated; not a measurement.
{"formula": "CsP4N7", "space_group": "Pnma", "property": "spin–orbit splittings at the band edges", "method": {"name": "r²SCAN with spin–orbit coupling", "program": "dft", "known_error": "In our tests on 11 semiconductors with no atom heavier than tellurium, r²SCAN's split-off energies were typically 5% under the measured ones (in Carrier and Wei, arXiv:cond-mat/0403409), while its gaps are usually too narrow, and its spin splittings have had only one test against measurement (Sakano et al., arXiv:1205.3005)."}, "notes": ["The bands, and so the gap, were made self-consistent with spin–orbit coupling, with no atom moved.", "The crystal has an inversion, which with time reversal keeps every level twofold, so no band's spins are split.", "Coordinates of k are in the reciprocal axes of the conventional cell.", "The remaining notes are on the crystal's structure and ground state.", "The gap in r²SCAN is typically 20 to 30% too narrow, by our tests."], "caution": "The crystal's structure or ground state is in some doubt; see the notes after the results.", "values": {"r²SCAN_gap_without_the_coupling_eV": 4.33, "r²SCAN_gap_with_the_coupling_eV": 4.33, "valence_top_at": "zone-boundary point k = (0.5, 0, 0.5)", "conduction_bottom_at": "near k = (0, 0, 0.33)", "valence_spin_splitting_meV": 0, "valence_spin_splitting_coefficient_α_eV_Å": 0, "conduction_spin_splitting_meV": 0, "conduction_spin_splitting_coefficient_α_eV_Å": 0}, "structure": {"cell": {"a": 10.003, "b": 12.46, "c": 4.727}, "sites": [["Cs", "4c", 0.144, 0.25, 0.2222], ["P", "8d", 0.0886, 0.6292, 0.2169], ["P", "8d", 0.1573, 0.5005, 0.7252], ["N", "4c", 0.3791, 0.25, 0.7954], ["N", "8d", 0.0577, 0.0958, 0.6806], ["N", "8d", 0.117, 0.605, 0.8908], ["N", "8d", 0.2019, 0.5456, 0.3915]], "relaxed_in": "r²SCAN", "starting_structure": "a calculated one from the Materials Project"}, "ground_state": {"method": "r²SCAN", "program": "dft", "energy_above_hull_meV_per_atom": 0, "magnetic_order": "none"}, "notes_on_the_results": {"notes": ["Without the coupling, neither edge is a threefold level that lies clear of the other bands, so no split-off energy is given.", "The remaining notes are on the crystal's structure and ground state.", "Learned potentials relaxed some other structures of this formula and put them higher, and DFT didn't calculate them, so one may still be lower."]}, "run_times": {"this_property": ["r²SCAN+SOC single point with band energies (48 atoms, 16 k-points, with a search for the band edges): 54 min on 16 vCPUs (AMD EPYC)."]}}